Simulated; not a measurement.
{"formula": "MgAl2Se2S2", "space_group": "R-3m", "property": "band gap", "method": {"name": "HSE06, without phonons or spin–orbit coupling, but for the values that name the coupling", "program": "dft", "known_error": "In our tests on 150 semiconductors to which it gave 1 to 4 eV, HSE06 missed the measured gap by 0.3 eV on average, and was up to about 1 eV too narrow in ionic ones."}, "values": {"band_gap_eV": 3.29, "gap_type": "direct", "valence_top_at": "Γ", "conduction_bottom_at": "Γ", "least_direct_gap_eV": 3.29, "band_gap_with_spin_orbit_eV": 3.25}, "structure": {"cell": {"a": 3.799, "c": 37.658}, "sites": [["Mg", "3a", 0, 0, 0], ["Al", "6c", 0, 0, 0.2403], ["Se", "6c", 0, 0, 0.1218], ["S", "6c", 0, 0, 0.2977]], "relaxed_in": "r²SCAN+rVV10", "starting_structure": "a calculated one, made by putting other elements into a structure from the Materials Project or the Crystallography Open Database and relaxing it with the learned potential PET-OMat"}, "ground_state": {"method": "r²SCAN+rVV10", "program": "dft", "energy_above_hull_meV_per_atom": 2, "band_gap_eV": 2.81, "magnetic_order": "none"}, "notes_on_the_results": {"notes": ["The gap with spin–orbit coupling is HSE06's, less the 0.04 eV that the coupling takes from the gap in r²SCAN on this structure."]}, "run_times": {"this_property": ["HSE06 single point with band energies (7 atoms, 100 k-points, bands at 3 k-points): 12 s on 16 vCPUs (AMD EPYC).", "r²SCAN single point, 2 runs (7 atoms): 3 s (256 k-points) and 5 s (100 k-points) on 4 vCPUs (AMD EPYC).", "r²SCAN single point with band energies, 2 runs (7 atoms, 100 k-points): 6 s (bands at 19 k-points) and 7 s (bands at 59 k-points) on 4 vCPUs.", "r²SCAN+SOC single point with band energies (7 atoms, 100 k-points, with a search for the band edges over many further k-points): 7 s on 16 vCPUs (AMD EPYC).", "Together these used 6.5 vCPU-minutes.", "Of these, the runs added for a study of the band edges with spin–orbit coupling (methods run: r²SCAN, r²SCAN+SOC) used 3.3 vCPU-minutes.", "A calculation may also rest on runs that weren't added for it."]}}